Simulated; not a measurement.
{"material": "amorphous SiO₂/largely crystalline HfO₂ with an oxide layer of 50% Ba and 50% Th", "family": "dipole layers between amorphous silica and largely crystalline hafnia", "design": {"dopant": "Ba", "codopant": "Th", "share": 50}, "added_cations_1e14_per_cm2": {"Ba": 3.63, "Th": 3.63}, "method": "Learned potentials made this structure. NEP89 quenched the two films, and PET-MAD relaxed them, and then, with every mass set to 25 u, melted the middle of the stack at 5000 K, held it at 3200 K for 4.5 ps, cooled it to 1400 K in 9 ps and then to 100 K, and relaxed it. r²SCAN at 500 eV (PAW, Γ point, dipole correction) then relaxed it for up to 12 steps, towards 0.12 eV/Å. Atoms tagged 0 stayed where the potentials put them, and those tagged 2 moved as one body. The undoped stacks' and crystalline oxides' values were calculated beforehand in the DFT code, with the same PAW files. A threshold shift is the vacuum step of a blank, which is the same stack with a layer of HfO₂, less this stack's.", "check_against_measurements": "This method missed its check: for six elements, differences between mean shifts were 0.32 V off, where 0.25 was allowed and predicting no change gives 0.44. That supports a large change's direction, and not its size. The other quantities are unchecked. No measured shift was compared for Ba. No measured shift was compared for Th.", "limits": "There is no silicon channel, gate metal or fixed charge, and the layer was put at the interface by hand. The potentials have no explicit long-range electrostatics. PET-MAD's energies favour large dipoles more than r²SCAN's do, so it probably exaggerates differences between layers. The slab's free faces can set its gap. The melt's height is fixed by an assumed volume for each oxide, which the added thickness mostly repeats.", "note": "This is one small glass. Its step scatters from glass to glass by 0.6 to 1.2 V, depending on the layer, so only the mean of many is a prediction. A state's shares are as the DFT code divides it among the atoms, and another division would give other shares.", "zero_of_the_shifts": "The blank only adds HfO₂ to HfO₂, which should shift nothing, yet its vacuum step lies 0.26 ± 0.05 V from that of the stack with no layer, for an unknown cause. So the zero of these shifts is unsure by about that much, and those from the blank were mostly more negative than the measured ones.", "threshold_shift_of_all_cells_V": {"mean": -1.018, "standard_error": 0.074, "cells": 128, "mean_from_the_stack_with_no_layer": -0.753}, "r2SCAN": {"vacuum_step_hafnia_less_silica_eV": -0.918, "slab_gap_eV": 4.173, "highest_filled_state_shares": {"Si": 0.03, "O": 0.95, "Hf": 0.0, "Th": 0.01, "Ba": 0.01}, "lowest_empty_state_shares": {"Si": 0.0, "O": 0.4, "Hf": 0.59, "Th": 0.01, "Ba": 0.0}, "threshold_shift_V": -0.323, "largest_force_left_eV_per_angstrom": 0.12, "dopants": {"Ba": {"effective_coordination_number": 6.07, "oxygen_bond_angstrom": 2.803, "share_of_its_oxygens_on_Si": 0.71, "share_of_its_oxygens_on_Hf": 0.38}, "Th": {"effective_coordination_number": 6.22, "oxygen_bond_angstrom": 2.379, "share_of_its_oxygens_on_Si": 0.29, "share_of_its_oxygens_on_Hf": 0.79}}, "Si_O_Si_bridges": 41, "oxygens_on_one_Si": 14, "O_O_bonds": 0}, "structure_from_the_learned_potentials": {"cell_angstrom": [10.5, 10.5, 30.0], "elements": "Si Si O O O O Si Si O Si Si Si O O Si O O O O O Si Si Si O Si Si O O Si Si O Si O O O O O Si Si O O O O O O O O O O O Si O Si O O O Si O O O Si O O O O O O O O Si Si O O O O O Hf Hf Hf O O O Hf O O O O O Hf O Hf O Hf O O O O Hf O O Hf O Hf Hf Hf O O Hf Hf O Hf O O O O O Hf O O O O O Hf Hf Hf O Hf O Hf O O O O O O Hf O O O O O Hf O Hf O O O O O Th Ba O Th O O O Ba O Ba O Ba Th O Th", "tags": "11101110100010000010101010011111000100001110011001001010010111100110010111211111121212222121212112221222111211222212111221212112221111222222112111111111111111111111", "positions_angstrom": [[0.2, 0.442, 11.249], [8.206, 0.976, 9.356], [2.152, 5.825, 9.826], [2.651, 1.291, 7.38], [5.816, 0.701, 18.757], [8.532, 7.46, 12.688], [5.056, 0.568, 17.19], [8.625, 1.405, 6.27], [9.616, 6.0, 14.856], [2.862, 2.906, 7.31], [1.826, 6.92, 8.663], [10.411, 3.842, 6.22], [0.626, 4.21, 13.26], [6.499, 3.457, 7.543], [7.624, 4.631, 7.588], [4.256, 3.054, 6.389], [7.015, 5.874, 6.764], [8.949, 10.359, 5.848], [1.314, 2.722, 16.349], [7.37, 8.236, 5.722], [0.486, 9.793, 14.062], [3.783, 0.12, 7.417], [2.656, 4.301, 10.119], [3.461, 9.398, 6.386], [7.293, 8.228, 11.905], [7.291, 8.768, 8.928], [8.755, 1.414, 7.913], [5.333, 2.502, 12.876], [8.425, 6.85, 14.185], [7.843, 3.946, 10.46], [10.036, 0.299, 14.943], [5.701, 6.461, 13.531], [2.096, 7.242, 5.517], [6.136, 8.044, 8.038], [7.091, 1.838, 5.784], [4.839, 5.107, 13.274], [9.135, 4.276, 7.133], [0.604, 6.722, 6.004], [6.324, 7.329, 6.574], [3.176, 3.6, 8.768], [2.682, 0.753, 19.119], [10.414, 9.922, 12.48], [7.692, 2.324, 10.138], [7.843, 4.937, 9.151], [9.776, 2.42, 5.638], [7.591, 8.057, 10.322], [1.596, 8.359, 9.385], [1.421, 3.504, 6.803], [3.222, 7.095, 7.84], [9.234, 4.078, 11.321], [3.409, 7.758, 6.362], [8.639, 8.682, 7.969], [5.159, 3.908, 12.15], [4.869, 7.239, 5.853], [3.34, 8.96, 11.359], [10.0, 7.893, 5.739], [8.78, 8.806, 6.32], [1.595, 0.232, 10.463], [7.026, 10.352, 9.176], [6.57, 4.308, 11.395], [0.194, 3.525, 11.876], [7.09, 5.855, 14.171], [1.332, 3.613, 10.73], [5.224, 0.85, 7.193], [3.758, 9.966, 8.878], [5.984, 7.263, 12.172], [3.89, 4.145, 11.146], [0.204, 5.249, 5.384], [0.657, 6.54, 7.621], [2.638, 9.474, 10.036], [5.748, 2.313, 6.671], [9.408, 0.352, 10.256], [6.034, 4.296, 18.893], [2.338, 4.404, 18.545], [7.933, 2.503, 24.611], [6.438, 7.868, 19.119], [0.424, 4.394, 15.348], [4.788, 4.34, 20.512], [4.948, 7.696, 20.531], [7.382, 6.208, 17.215], [1.789, 8.066, 16.754], [2.683, 6.008, 24.605], [0.178, 7.83, 20.476], [10.375, 2.506, 24.554], [0.419, 2.222, 18.66], [7.935, 6.002, 24.606], [2.676, 9.507, 24.608], [10.329, 7.759, 22.597], [9.08, 7.755, 24.184], [3.848, 6.06, 20.377], [6.493, 9.503, 23.084], [7.587, 2.386, 17.32], [9.08, 0.752, 24.186], [2.269, 5.407, 15.515], [7.606, 4.25, 22.794], [4.366, 6.689, 17.371], [0.253, 5.569, 17.189], [3.827, 0.754, 24.184], [5.079, 0.753, 22.599], [7.608, 0.751, 22.798], [2.476, 2.487, 18.01], [5.08, 7.752, 22.597], [3.827, 7.756, 24.181], [3.829, 4.255, 24.186], [0.138, 0.646, 20.198], [9.236, 9.345, 20.507], [8.144, 9.229, 17.632], [1.243, 6.008, 23.078], [7.319, 2.635, 19.242], [0.947, 6.036, 21.052], [6.493, 6.002, 23.083], [7.607, 7.754, 22.796], [5.079, 4.253, 22.601], [10.33, 0.754, 22.598], [1.228, 9.569, 20.932], [10.376, 6.007, 24.551], [2.434, 6.193, 17.338], [1.647, 7.52, 19.117], [0.932, 2.394, 21.014], [2.357, 7.758, 22.79], [2.358, 0.757, 22.792], [6.184, 9.646, 20.974], [6.492, 2.5, 23.084], [7.633, 9.717, 19.488], [1.24, 9.508, 23.079], [3.774, 2.675, 20.081], [4.509, 0.756, 20.43], [10.371, 9.508, 24.553], [1.244, 2.506, 23.081], [2.682, 2.507, 24.61], [9.304, 6.852, 19.32], [8.005, 8.009, 15.252], [8.636, 1.103, 19.583], [8.578, 4.16, 19.596], [5.118, 9.503, 24.551], [9.08, 4.251, 24.181], [5.124, 2.503, 24.558], [5.126, 6.007, 24.557], [7.928, 9.503, 24.616], [2.358, 4.256, 22.794], [6.388, 5.98, 20.946], [7.507, 5.956, 19.161], [10.33, 4.252, 22.596], [2.342, 9.29, 18.407], [0.425, 10.059, 18.312], [6.049, 0.111, 16.016], [4.97, 7.437, 14.584], [6.167, 2.41, 20.926], [9.345, 3.117, 15.387], [9.891, 7.684, 16.738], [6.058, 4.1, 16.104], [4.108, 9.725, 17.325], [6.039, 8.101, 16.631], [3.813, 9.259, 20.035], [0.002, 1.894, 12.017], [0.144, 8.304, 14.604], [8.054, 1.261, 13.253], [4.248, 1.979, 17.029], [4.362, 10.498, 13.113], [6.981, 9.707, 12.411], [2.314, 7.208, 13.499], [0.341, 4.285, 19.946], [2.07, 9.96, 14.024], [9.693, 1.499, 16.798]]}, "structure_after_r2SCAN": {"cell_angstrom": [10.5, 10.5, 30.0], "elements": "Si Si O O O O Si Si O Si Si Si O O Si O O O O O Si Si Si O Si Si O O Si Si O Si O O O O O Si Si O O O O O O O O O O O Si O Si O O O Si O O O Si O O O O O O O O Si Si O O O O O Hf Hf Hf O O O Hf O O O O O Hf O Hf O Hf O O O O Hf O O Hf O Hf Hf Hf O O Hf Hf O Hf O O O O O Hf O O O O O Hf Hf Hf O Hf O Hf O O O O O O Hf O O O O O Hf O Hf O O O O O Th Ba O Th O O O Ba O Ba O Ba Th O Th", "tags": "11101110100010000010101010011111000100001110011001001010010111100110010111211111121212222121212112221222111211222212111221212112221111222222112111111111111111111111", "positions_angstrom": [[0.198, 0.45, 11.174], [8.175, 0.987, 9.34], [2.168, 5.831, 9.83], [2.651, 1.291, 7.38], [5.59, 0.631, 18.469], [8.449, 7.397, 12.577], [4.824, 0.501, 16.917], [8.625, 1.405, 6.27], [9.493, 5.934, 14.68], [2.862, 2.906, 7.31], [1.826, 6.92, 8.663], [10.411, 3.842, 6.22], [0.614, 4.252, 13.087], [6.499, 3.457, 7.543], [7.624, 4.631, 7.588], [4.256, 3.054, 6.389], [7.015, 5.874, 6.764], [8.949, 10.359, 5.848], [1.137, 2.653, 16.116], [7.37, 8.236, 5.722], [0.386, 9.784, 13.929], [3.783, 0.12, 7.417], [2.527, 4.257, 10.085], [3.461, 9.398, 6.386], [7.246, 8.236, 11.838], [7.291, 8.768, 8.928], [8.755, 1.414, 7.913], [5.298, 2.59, 12.992], [8.279, 6.752, 14.043], [7.709, 3.927, 10.434], [9.839, 0.254, 14.733], [5.561, 6.488, 13.328], [2.096, 7.242, 5.517], [6.136, 8.044, 8.038], [7.091, 1.838, 5.784], [4.629, 5.187, 13.083], [9.135, 4.276, 7.133], [0.604, 6.722, 6.004], [6.324, 7.329, 6.574], [3.176, 3.6, 8.768], [2.415, 0.673, 18.885], [10.423, 9.856, 12.326], [7.581, 2.314, 10.088], [7.843, 4.937, 9.151], [9.776, 2.42, 5.638], [7.633, 8.049, 10.284], [1.581, 8.368, 9.351], [1.421, 3.504, 6.803], [3.222, 7.095, 7.84], [9.046, 3.992, 11.384], [3.409, 7.758, 6.362], [8.639, 8.682, 7.969], [4.999, 3.887, 12.11], [4.869, 7.239, 5.853], [3.261, 8.959, 11.36], [10.0, 7.893, 5.739], [8.78, 8.806, 6.32], [1.584, 0.268, 10.366], [7.026, 10.352, 9.176], [6.35, 4.275, 11.244], [0.088, 3.514, 11.772], [6.913, 5.802, 13.975], [1.083, 3.654, 10.494], [5.224, 0.85, 7.193], [3.758, 9.966, 8.878], [5.908, 7.284, 11.989], [3.641, 3.911, 11.202], [0.204, 5.249, 5.384], [0.657, 6.54, 7.621], [2.615, 9.485, 10.016], [5.748, 2.313, 6.671], [9.388, 0.396, 10.217], [5.754, 4.2, 18.595], [2.155, 4.325, 18.337], [7.669, 2.425, 24.308], [6.254, 7.804, 18.854], [0.296, 4.339, 15.165], [4.517, 4.275, 20.211], [4.731, 7.617, 20.226], [7.104, 6.101, 16.946], [1.682, 7.981, 16.487], [2.419, 5.93, 24.302], [-0.082, 7.745, 20.205], [10.11, 2.428, 24.251], [0.199, 2.182, 18.386], [7.671, 5.924, 24.303], [2.412, 9.429, 24.306], [10.064, 7.681, 22.294], [8.815, 7.677, 23.881], [3.601, 6.008, 20.075], [6.228, 9.425, 22.781], [7.319, 2.31, 16.984], [8.816, 0.674, 23.883], [2.17, 5.307, 15.346], [7.341, 4.172, 22.491], [4.202, 6.648, 17.178], [0.107, 5.511, 16.993], [3.562, 0.676, 23.881], [4.814, 0.675, 22.296], [7.344, 0.673, 22.495], [2.274, 2.408, 17.794], [4.815, 7.674, 22.294], [3.562, 7.678, 23.878], [3.565, 4.177, 23.883], [-0.092, 0.598, 19.909], [9.007, 9.289, 20.211], [7.958, 9.173, 17.386], [0.979, 5.93, 22.775], [7.02, 2.541, 18.903], [0.721, 5.965, 20.758], [6.229, 5.924, 22.78], [7.342, 7.676, 22.493], [4.814, 4.175, 22.298], [10.066, 0.676, 22.295], [0.98, 9.493, 20.619], [10.111, 5.929, 24.248], [2.286, 6.12, 17.149], [1.328, 7.462, 18.797], [0.666, 2.335, 20.722], [2.092, 7.68, 22.487], [2.094, 0.679, 22.49], [5.938, 9.579, 20.682], [6.228, 2.422, 22.781], [7.409, 9.67, 19.211], [0.976, 9.43, 22.776], [3.553, 2.576, 19.783], [4.28, 0.671, 20.165], [10.106, 9.43, 24.25], [0.979, 2.428, 22.778], [2.417, 2.429, 24.307], [9.066, 6.7, 19.094], [7.87, 7.916, 15.097], [8.416, 1.055, 19.24], [8.308, 4.049, 19.248], [4.853, 9.425, 24.248], [8.816, 4.174, 23.878], [4.859, 2.425, 24.255], [4.861, 5.929, 24.254], [7.664, 9.425, 24.314], [2.093, 4.178, 22.491], [6.123, 5.882, 20.646], [7.251, 5.847, 18.861], [10.065, 4.174, 22.293], [2.126, 9.235, 18.147], [0.206, 10.001, 17.952], [5.79, 0.034, 15.726], [4.829, 7.478, 14.365], [5.923, 2.308, 20.63], [9.208, 3.061, 15.094], [9.793, 7.696, 16.543], [5.701, 4.025, 15.801], [3.874, 9.676, 17.079], [5.873, 8.045, 16.402], [3.576, 9.165, 19.754], [0.017, 1.884, 11.976], [0.034, 8.291, 14.45], [7.94, 1.382, 13.094], [4.019, 1.913, 16.768], [4.296, 10.479, 13.171], [6.939, 9.706, 12.356], [2.175, 7.181, 13.372], [0.057, 4.251, 19.612], [1.955, 10.026, 14.001], [9.471, 1.456, 16.564]]}, "run_times": ["melt and quench of 2 cells with the learned potential PET-MAD, 64 runs (164 atoms): 2,105 to 6,146 s each on 4 vCPUs (AMD EPYC, Intel Xeon).", "r²SCAN relaxation, 128 runs (164 atoms): 163 to 2,644 s each on 16 vCPUs (AMD EPYC, Intel Xeon).", "HSE06 single point, 4 runs (164 atoms): 470 to 730 s each on 16 vCPUs (AMD EPYC, Intel Xeon)."]}